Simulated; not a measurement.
{"formula": "Ba6Bi2AsS", "space_group": "P2_1/c", "property": "Bader charges", "method": {"name": "r²SCAN+rVV10, with Bader's analysis of the density", "program": "our DFT code", "known_error": "In our tests on over 100 crystals, our DFT code's and VASP's mean charges of an element differed by 0.01 e in the median, and by about 0.3 e at most, in perchlorates, where our DFT code's match a calculation with all the electrons."}, "notes": ["Sites are numbered by element in the order of the structure's list, and are given only where an element's atoms differ by 0.05 e or more.", "A Bader charge is not an oxidation state: in a salt it's usually smaller, and in an alloy it also counts how the atoms share the space.", "Our own script averages the atoms' charges, and gives any maximum of the density on a bond between two like atoms of a non-metal or metalloid to those atoms.", "Electrons between the atoms, as in an electride, count as an atom's unless the density has a maximum there.", "The values leave out spin–orbit coupling."], "caution": "The crystal's structure or ground state is in some doubt; see the notes after the results.", "structure": {"cell": {"a": 7.928, "b": 9.132, "c": 14.182, "beta": 123.72}, "sites": [["Ba", "4e", 0.1273, 0.0446, 0.2522], ["Ba", "4e", 0.2386, 0.6906, 0.0607], ["Ba", "4e", 0.3895, 0.1896, 0.0631], ["Bi", "4e", 0.2949, 0.0968, 0.7483], ["As", "2a", 0, 0, 0], ["S", "2d", 0.5, 0, 0.5]], "relaxed_in": "r²SCAN+rVV10", "starting_structure": "a calculated one from the Alexandria database"}, "values": {"mean_charges_e": {"Ba": 1.22, "Bi": -1.94, "As": -1.91, "S": -1.53}, "charges_of_unlike_sites_e": {"Ba1": 1.19, "Ba2": 1.24, "Ba3": 1.23}, "mean_basin_volumes_Å3": {"Ba": 34.7, "Bi": 67.8, "As": 46.1, "S": 37.3}}, "ground_state": {"method": "r²SCAN+rVV10", "program": "our DFT code", "energy_above_hull_meV_per_atom": 74, "magnetic_order": "ferromagnetic", "kind_of_order_is_decided_in_this_method": false}, "notes_on_the_results": {"notes": ["The remaining notes are on the crystal's structure and ground state.", "The magnetic order is undecided, since a rougher run with opposed spins, which are slight within the atomic spheres, ended near or below parallel spins and wasn't followed up. DFT often gives a metal weak moments that the real one lacks, so this one's may not be real."]}, "run_times": {"this_property": ["Our DFT code, r²SCAN+rVV10 single point with Bader charges (20 atoms, 120 k-points, spin-polarised): 3.0 min on 16 vCPUs (Intel Xeon)."]}}